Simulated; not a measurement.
{"formula": "LaTiNbO6", "space_group": "C2", "property": "Seebeck coefficient against doping and temperature", "of": {"carriers": "electrons"}, "method": {"name": "Boltzmann equation at a constant relaxation time, on HSE06's bands with spin–orbit coupling, as our own script fitted them to its levels and r²SCAN's", "program": "The DFT code and BoltzTraP2 26.3.1", "known_error": "In our only tests with gaps over 1 eV in r²SCAN, on three oxides and TiCoSb, whose gaps reach 2.2 eV, it fell short of all 14 measured coefficients, typically by a third."}, "notes": ["BoltzTraP2 interpolated the bands from 162 k-points that symmetry leaves distinct, and misses further points near the edges by about 3 meV.", "Each mass is that of one parabolic band with as many electrons and the same conductivity or Seebeck coefficient.", "The values without an axis are for grains of all orientations side by side. In so low a symmetry the axes are the conductivity's principal ones, which are found anew at each doping and temperature.", "While one sign of carrier conducts, the coefficient depends on how the relaxation time changes with energy, and not on its length. The second set of values has scattering in proportion to the density of states, which in doped crystals missed measurements by more, nearly always falling short, and sometimes had the wrong sign.", "Doping only moves the Fermi level in the static crystal's bands, which is crude at 10²¹ per cm³. Phonon drag and polarons are left out, and whether the crystal can be so doped or so heated isn't calculated.", "The remaining notes are on the crystal's structure and ground state.", "In a wide-gap oxide of Ti, V, Nb, Ta, Mo or W, the gap in r²SCAN is typically 0 to 15% below the measured edge of absorption, by our tests."], "caution": "Some of these results are doubtful; see the notes after them.", "values": {"net_doping_per_cm3": [1e+18, 1e+19, 1e+20, 1e+21], "seebeck_coefficient_microvolt_per_K": {"300 K": [-710, -512, -315, -133], "600 K": [-790, -592, -394, -200], "900 K": [-830, -632, -434, -237]}, "seebeck_coefficient_with_scattering_by_density_of_states_microvolt_per_K": {"300 K": [-653, -454, -258, -77], "600 K": [-742, -544, -346, -155], "900 K": [-795, -597, -399, -205]}, "seebeck_coefficient_by_axis_microvolt_per_K": {"best conducting": {"300 K": [-734, -536, -339, -153], "600 K": [-803, -604, -406, -210], "900 K": [-834, -636, -437, -238]}, "second": {"300 K": [-672, -474, -276, -109], "600 K": [-772, -574, -376, -183], "900 K": [-815, -617, -419, -223]}, "third": {"300 K": [-689, -491, -294, -86], "600 K": [-764, -566, -368, -180], "900 K": [-832, -634, -436, -246]}}, "conductivity_over_relaxation_time_1e18_per_ohm_m_s": {"300 K": [0.006, 0.06, 0.59, 4.9], "600 K": [0.0037, 0.037, 0.37, 3.3], "900 K": [0.0027, 0.027, 0.26, 2.5]}, "conductivity_over_relaxation_time_by_axis_1e18_per_ohm_m_s": {"best conducting": {"300 K": [0.0099, 0.099, 0.99, 9.1], "600 K": [0.0071, 0.071, 0.71, 6.6], "900 K": [0.0053, 0.053, 0.53, 5.0]}, "second": {"300 K": [0.0042, 0.042, 0.4, 2.8], "600 K": [0.0021, 0.021, 0.2, 1.7], "900 K": [0.0014, 0.014, 0.14, 1.2]}, "third": {"300 K": [0.004, 0.04, 0.39, 2.6], "600 K": [0.0019, 0.019, 0.19, 1.5], "900 K": [0.0013, 0.013, 0.13, 1.2]}}, "fermi_level_above_the_conduction_band_bottom_eV": {"300 K": [-0.16, -0.1, -0.04, 0.04], "600 K": [-0.38, -0.26, -0.14, -0.01], "900 K": [-0.62, -0.44, -0.26, -0.07]}, "conductivity_mass_in_electron_masses": {"300 K": [4.7, 4.7, 4.8, 5.8], "600 K": [7.6, 7.6, 7.7, 8.6], "900 K": [11, 11, 11, 11]}, "seebeck_mass_in_electron_masses": {"300 K": [5.4, 5.4, 5.3, 5.1], "600 K": [5.0, 5.0, 5.0, 4.8], "900 K": [4.5, 4.5, 4.5, 4.4]}, "highest_power_factor_over_relaxation_time_1e10_W_per_m_K2_s": {"300 K": 9.1, "600 K": 13, "900 K": 14}, "doping_at_that_power_factor_per_cm3": {"300 K": 6e+20, "600 K": 1e+21, "900 K": 1e+21}, "seebeck_coefficient_at_that_power_factor_microvolt_per_K": {"300 K": -175, "600 K": -200, "900 K": -237}, "gap_of_these_bands_eV": 4.92}, "structure": {"cell": {"a": 11.191, "b": 8.858, "c": 5.273, "beta": 115.06}, "sites": [["La", "2a", 0, 0, 0], ["La", "2b", 0, 0.3796, 0.5], ["Ti", "4c", 0.236, 0.6059, 0.2023], ["Nb", "4c", 0.2304, 0.77, 0.6955], ["O", "4c", 0.1411, 0.6063, 0.7931], ["O", "4c", 0.1406, 0.1498, 0.4041], ["O", "4c", 0.141, 0.2279, 0.9029], ["O", "4c", 0.1406, 0.7678, 0.2865], ["O", "4c", 0.1404, 0.9343, 0.7724], ["O", "4c", 0.1462, 0.4467, 0.2785]], "relaxed_in": "r²SCAN", "starting_structure": "a calculated one from the Materials Project"}, "ground_state": {"method": "r²SCAN", "program": "dft", "energy_above_hull_meV_per_atom": 14, "magnetic_order": "none"}, "notes_on_the_results": {"notes": ["The bands are r²SCAN's, corrected by a fit to HSE06's own levels at 38 k-points. Near the edges the fit misses a point that is left out of it by about 4 meV, on average.", "The bands have a gap of 4.92 eV, against a gap of 3.76 eV in r²SCAN with spin–orbit coupling. HSE06 places f bands only roughly, so these results would be unreliable if the narrow f bands of La lay near a band edge, which this calculation doesn't tell.", "Within 0.3 eV of their bottom, the conduction bands have minima at the zone-boundary point k = (0.5, 0.5, −0.5) (2 valleys), at the zone-boundary point k = (0, 0, 0.5) (one valley, 0.09 eV higher) and at the zone-boundary point k = (1, 0, −0.5) (one valley, in one spin–orbit branch, 0.28 eV higher). Here k is in the reciprocal axes of the conventional cell. Valleys with a barrier of under 15 meV between them count as one. Where the coupling parts the spins, a valley that is named for a point may lie beside it.", "The highest power factor is sought among the dopings of 10¹⁷ to 10²¹ per cm³ that give the coefficient the carriers' own sign, and leave the Fermi level within 0.5 eV of the gap. At 600 and 900 K it is still rising at one of those limits.", "The remaining notes are on the crystal's structure and ground state.", "The crystal lies 14 meV per atom above another structure of this formula, one from the Materials Project in space group Pna2_1."]}, "run_times": {"this_property": ["r²SCAN+SOC single point with band energies, 5 runs (18 atoms, 45 k-points): from 12 s (bands at 8 k-points) to 61 s (bands at 54 k-points) on 16 vCPUs, summing to 3.2 min.", "Gaussian-process model of a hybrid's correction to the bands, 3 runs: 1 to 2 s each on 4 vCPUs (AMD EPYC), summing to 5 s.", "HSE06+SOC single point with band energies, 2 runs (18 atoms, 18 k-points, light settings): 2.0 min (bands at 12 k-points) and 2.7 min (bands at 18 k-points) on 16 vCPUs (AMD EPYC).", "BoltzTraP2, band interpolation and Boltzmann transport (18 atoms, 46 bands, 162 irreducible k-points): 11 s on 4 vCPUs (AMD EPYC).", "BoltzTraP2, band interpolation and search for valleys (18 atoms, 46 bands, 162 irreducible k-points): 3 s on 4 vCPUs (AMD EPYC).", "Together these used 2.1 vCPU-hours."]}}